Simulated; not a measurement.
{"formula": "SrMoON2", "space_group": "P2_1/c", "property": "orbital make-up of the electronic states", "method": {"name": "r²SCAN, with Löwdin's projections of the states", "program": "our DFT code", "known_error": "In our tests on 61 crystals, our DFT code and VASP agreed within 0.05 eV on a centre and 1 point on a share nine times in ten, but another choice of orbitals often changes a share by 10 to 60% of itself, and typically moves a centre by 0.1 eV, or by 0.3 for an early metal's d and 0.7 for a metal's p."}, "notes": ["Our DFT code projects the states on free atoms' orbitals, made orthogonal by Löwdin's method, and our own script averages over energy, so counts and shares are approximate.", "A shell's centre is the mean energy of the middle 80% of its filled states, over all its element's atoms, and its marks are the means around their 10% and 90% points. Its count includes its share of the bonds, so a formally empty shell has one too.", "What a shell has below the lowest energy that is counted, as in the 2s bands of N, O and F, is left out, so its count can be short.", "Energies are from the valence-band top, and states are counted down to −12 eV. A shell may have gaps between its marks, so its centre is a mean and needn't be a level. Weight in a distant band can pull a mark far out, and the centre too.", "The shares of the highest filled and the lowest empty state are means over any states that are degenerate with them. Those within 0.3 eV can differ, since a flatter band nearby can outweigh that state.", "The rest of the states lies in shells that aren't named, such as most elements' outer s, or in no orbital, as between the atoms. Most metals' empty p shells aren't projected on, so their neighbours' counts and shares take in part of that weight.", "The empty d shell of Sr is projected on for the shares, and not for the counts.", "The d shell of Sr is wide enough to take in part of the neighbours' states, so its weight in the filled states can be too high."], "structure": {"cell": {"a": 8.027, "b": 8.225, "c": 11.302, "beta": 135.06}, "sites": [["Sr", "4e", -0.0045, 0.23, 0.5002], ["Sr", "4e", 0.4758, 0.2451, 0.9953], ["Mo", "4e", 0.0373, 0.5263, 0.2803], ["Mo", "4e", 0.4833, 0.0208, 0.2622], ["O", "4e", 0.2467, 0.0255, 0.755], ["O", "4e", 0.2405, 0.0367, 0.5076], ["N", "4e", 0.0369, 0.7418, 0.2734], ["N", "4e", 0.2647, 0.004, 0.2671], ["N", "4e", 0.2413, 0.0123, 0.002], ["N", "4e", 0.4702, 0.7334, 0.2274]], "relaxed_in": "r²SCAN", "starting_structure": "a calculated one from the Open Quantum Materials Database"}, "values": {"filled_shells": {"Mo 4d": {"electrons_per_atom": 3.7, "centre_eV": -4.27, "lower_mark_eV": -5.6, "upper_mark_eV": -2.3}, "O 2p": {"electrons_per_atom": 5.0, "centre_eV": -3.26, "lower_mark_eV": -5.5, "upper_mark_eV": -1.4}, "N 2p": {"electrons_per_atom": 4.1, "centre_eV": -2.73, "lower_mark_eV": -5.1, "upper_mark_eV": -0.7}}, "shares_within_0.3_eV_of_the_valence_band_top_percent": {"N 2p": 80, "O 2p": 11, "Sr 4d": 4, "Mo 4d": 3, "the rest": 2}, "shares_within_0.3_eV_of_the_conduction_band_bottom_percent": {"Mo 4d": 65, "N 2p": 23, "O 2p": 5, "Sr 4d": 3, "the rest": 4}, "shares_of_the_highest_filled_state_percent": {"N 2p": 88, "O 2p": 6, "Sr 4d": 3, "Mo 4d": 1, "the rest": 2}, "shares_of_the_lowest_empty_state_percent": {"Mo 4d": 68, "N 2p": 23, "O 2p": 3, "Sr 4d": 3, "the rest": 3}}, "ground_state": {"method": "r²SCAN", "program": "our DFT code", "energy_above_hull_meV_per_atom": 6, "magnetic_order": "none"}, "notes_on_the_results": {"notes": ["The remaining notes are on the crystal's structure and ground state.", "At its size, the gap in r²SCAN is typically 20 to 40% too narrow, by our tests, and can be under half the real one."]}, "run_times": {"this_property": ["Our DFT code, r²SCAN single point with density of states, 2 runs (40 atoms, 4×4×4 k-mesh, 7×7×7 k-mesh for the density of states): 3.7 to 3.9 min each on 16 vCPUs (Intel Xeon).", "Of these, the runs added for the analysis of the shells (methods run: r²SCAN) used 62 vCPU-minutes.", "Of these, the runs added for the analysis of the band edges (methods run: r²SCAN) used 60 vCPU-minutes.", "A calculation may also rest on runs that weren't added for it."]}}